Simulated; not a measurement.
{"formula": "CsV2O4(IO3)3", "space_group": "Ima2", "property": "band gap under pressure", "method": {"name": "r²SCAN, from cells of slightly less and more volume with the shape and atoms relaxed, at 0 K", "program": "dft", "known_error": "In our tests of r²SCAN on nine mostly stiff crystals without moments, the gap's dE/d ln V was on average 1.0 eV from the measured one and its dE/dP 7 meV per GPa, though a soft crystal's error per GPa can be many times that."}, "notes": ["The slopes leave out spin–orbit coupling, which can change them.", "The remaining notes are on the crystal's structure and ground state.", "The gap in r²SCAN is typically 20 to 30% too narrow, by our tests."], "caution": "Some of these results are doubtful; see the notes after them.", "values": {"gap_slope_with_pressure_meV_per_GPa": -94.5, "gap_slope_with_log_volume_eV": 2.75, "least_direct_gap_slope_with_log_volume_eV": 2.8, "hydrostatic_bulk_modulus_GPa": 29.1}, "structure": {"cell": {"a": 13.883, "b": 10.477, "c": 8.155}, "sites": [["Cs", "4b", 0.25, 0.1087, 0.0002], ["V", "8c", 0.129, 0.0169, 0.492], ["I", "4b", 0.25, 0.7312, 0.2198], ["I", "8c", 0.0075, 0.2446, 0.2661], ["O", "4a", 0, 0, 0.5299], ["O", "4b", 0.25, 0.5134, 0.9119], ["O", "4b", 0.25, 0.6718, 0.4256], ["O", "8c", 0.0198, 0.1662, 0.9524], ["O", "8c", 0.0979, 0.6454, 0.8082], ["O", "8c", 0.1041, 0.123, 0.3005], ["O", "8c", 0.1517, 0.1276, 0.6227], ["O", "8c", 0.1491, 0.6286, 0.1467]], "relaxed_in": "r²SCAN", "starting_structure": "a measured one from the Crystallography Open Database"}, "ground_state": {"method": "r²SCAN", "program": "dft", "energy_above_hull_meV_per_atom": 0, "band_gap_eV": 1.78, "band_gap_with_spin_orbit_eV": 1.78, "magnetic_order": "none"}, "notes_on_the_results": {"notes": ["With 2% less and more volume (steps of 0.02 in ln V), and the shape and atoms relaxed, the pressure changes by +0.63 and −0.53 GPa, which is a bulk modulus of 29.1 GPa. Each 1% of volume changes a by 0.05%, b by 0.46% and c by 0.49%.", "The r²SCAN gap changes by −57 meV when squeezed and by +52 meV when stretched, so dE/d ln V is 2.75 eV and dE/dP is −94.5 meV per GPa.", "The least direct gap changes by −60 meV when squeezed and by +52 meV when stretched, so its dE/d ln V is 2.80 eV and its dE/dP is −96.3 meV per GPa.", "A small strain leads to a lower energy, so the structure may be unstable, and these results are for it with its symmetry kept."]}, "run_times": {"this_property": ["r²SCAN relaxation in a fixed cell, 6 runs (38 atoms, 72 k-points): from 63 s (4 steps) to 2.7 min (8 steps) on 16 vCPUs, summing to 10 min.", "r²SCAN single point with band energies, 3 runs (38 atoms, 3×3×3 k-mesh): from 33 s (bands at 43 k-points) to 49 s (bands at 42 k-points) on 16 vCPUs (Intel Xeon), summing to 2.1 min.", "Together these used 3.3 vCPU-hours."]}}